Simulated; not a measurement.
{"formula": "HfPdAu", "space_group": "Cmmm", "property": "Bader charges", "method": {"name": "r²SCAN, with Bader's analysis of the density", "program": "our DFT code", "known_error": "In our tests on over 100 crystals, our DFT code's and VASP's mean charges of an element differed by 0.01 e in the median, and by about 0.3 e at most, in perchlorates, where our DFT code's match a calculation with all the electrons."}, "notes": ["A Bader charge is not an oxidation state: in a salt it's usually smaller, and in an alloy it also counts how the atoms share the space.", "Our own script averages the atoms' charges, and gives any maximum of the density on a bond between two like atoms of a non-metal or metalloid to those atoms.", "Electrons between the atoms, as in an electride, count as an atom's unless the density has a maximum there.", "The values leave out spin–orbit coupling."], "values": {"mean_charges_e": {"Hf": 1.86, "Pd": -0.86, "Au": -1.0}, "mean_basin_volumes_Å3": {"Hf": 12.8, "Pd": 19.0, "Au": 20.8}}, "structure": {"cell": {"a": 4.926, "b": 8.676, "c": 4.93}, "sites": [["Hf", "2a", 0, 0, 0], ["Hf", "2c", 0.5, 0, 0.5], ["Pd", "4i", 0, 0.3394, 0], ["Au", "4j", 0, 0.1669, 0.5]], "relaxed_in": "r²SCAN", "starting_structure": "a calculated one from the Alexandria database"}, "ground_state": {"method": "r²SCAN", "program": "our DFT code", "energy_above_hull_meV_per_atom": 29, "magnetic_order": "none"}, "notes_on_the_results": {"notes": ["The remaining notes are on the crystal's structure and ground state.", "The crystal lies 29 meV per atom above another structure of this formula, one from OQMD in space group I4mm."]}, "run_times": {"this_property": ["Our DFT code, r²SCAN single point with Bader charges (6 atoms, 800 k-points): 58 s on 4 vCPUs (Intel Xeon)."]}}